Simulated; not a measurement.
{"formula": "AgSbSe2", "space_group": "R-3m", "property": "relaxed structure and formation energy", "method": {"name": "r²SCAN", "program": "dft", "known_error": "On compounds other than oxides and halides in our tests, it missed measured formation enthalpies by 0.06 eV per atom and volumes by 1.6% on average. Its competing phases and elements may have used any of our builds. Put on one zero, their energies agreed within 0.13 meV per atom in nine of ten, but about one magnetic run in fifty ended in another state."}, "notes": ["A learned potential took the relaxation's first steps, and DFT finished it. No distortion of lower symmetry was looked for, except any that an order of spins or orbitals brings, so the crystal may be unstable against one.", "The values with spin–orbit coupling rest on a further run, with no atom moved. All the others leave it out.", "The hull is built from a list of measured and predicted phases of these elements, in the same method. Most of those were relaxed by a learned potential and then loosely by DFT, which in a few left the potential's cell as it was.", "In our tests the cohesive energies of 22 transition metals missed by 0.4 eV per atom on average, and a compound carries its elements' errors in proportion.", "The formation energy is relative to fcc Ag, rhombohedral Sb and trigonal Se.", "The relaxed crystal is itself among the listed phases, one from the Materials Project.", "r²SCAN puts Cu's and Ag's filled d levels too high, so such a compound's gap is typically 0.6 to 1.1 eV too narrow, and can close."], "caution": "Some of these results are doubtful; see the notes after them.", "structure": {"cell": {"a": 4.098, "c": 19.677}, "sites": [["Ag", "3a", 0, 0, 0], ["Sb", "3b", 0, 0, 0.5], ["Se", "6c", 0, 0, 0.2517]], "relaxed_in": "r²SCAN", "before_relaxation": {"source": "a calculated one from the Materials Project", "space_group": "R-3m", "cell": {"a": 4.103, "c": 19.595}, "sites": [["Ag", "3a", 0, 0, 0], ["Sb", "3b", 0, 0, 0.5], ["Se", "6c", 0, 0, 0.2518]]}}, "values": {"formation_energy_eV_per_atom": -0.211, "energy_above_hull_meV_per_atom": 31, "cohesive_energy_eV_per_atom": 2.83, "band_gap_eV": 0.0, "states_at_fermi_level_per_eV_per_atom": 0.009, "unenhanced_sommerfeld_coefficient_mJ_per_K2_per_mol_of_atoms": 0.02, "density_g_per_cm3": 6.75, "volume_Å3_per_atom": 23.85, "magnetic_order": "none", "formation_energy_with_spin_orbit_eV_per_atom": -0.203, "band_gap_with_spin_orbit_eV": 0.0, "states_at_fermi_level_with_spin_orbit_per_eV_per_atom": 0.009, "dimensions_of_bonding": 3, "is_polar": false, "nearest_neighbours_Å": {"Ag–Se": 2.86, "Sb–Se": 2.9}, "neighbours": {"Ag": "6 Se at 2.86 Å [AgSe₆ octahedron]", "Sb": "6 Se at 2.90 Å [SbSe₆ octahedron]", "Se": "3 Ag at 2.86 Å and 3 Sb at 2.90 Å"}, "lowest_mixture_of_other_formulas": [{"formula": "Ag3SbSe3", "space_group": "P2_1/c", "share_of_atoms": 0.583, "formation_energy_eV_per_atom": -0.194, "structure_is_by_analogy": true}, {"formula": "Sb2Se3", "space_group": "Pnma", "share_of_atoms": 0.417, "formation_energy_eV_per_atom": -0.287, "structure_is_from": "the Materials Project"}], "energy_above_that_mixture_meV_per_atom": 22}, "measured": ["Measured on AgSbSe2 (Fm-3m): band gap 0.58 eV (298 K).", "Measured: density 6.6 g/cm³ (rhombohedral).", "Measured on AgSbSe2 (Fm-3m): formation enthalpy -91 kJ/mol, or -0.236 eV/atom (298 K, EMF).", "Measured on AgSbSe2 (Fm-3m): formation enthalpy -91 kJ/mol (298 K, EMF)."], "notes_on_the_results": {"notes": ["The states at the Fermi level are averaged over about 0.1 eV. The mesh of k-points doesn't resolve so few, so they and the Sommerfeld coefficient are only rough.", "Through its 6 Se, Ag shares edges with 6 Ag and 6 Sb, and corners with 6 Sb. Through its 6 Se, Sb shares edges with 6 Ag and 6 Sb, and corners with 6 Ag.", "The crystal lies 31 meV per atom above another structure of this formula, one built by analogy in space group C2/c. That structure has a formation energy of −0.242 eV per atom and 26.7 Å³ per atom, and is listed with 16 atoms in its primitive cell. On its own mesh of k-points, that structure's gap is 1.2 eV in r²SCAN.", "No lower state came from starting with parallel spins.", "Any gap is under 0.05 eV, as the valence and conduction bands touch or nearly do.", "With spin–orbit coupling any gap is at most 0.02 eV."]}, "run_times": {"relaxation_and_ground_state": ["The learned potential PET-MAD, first guess at the structure, which DFT may not use (4 atoms): 9 s on 4 vCPUs (AMD EPYC).", "r²SCAN single point, 5 runs (4 atoms): from 5 s (108 k-points, spin-polarised) to 6 s (392 k-points, spin-polarised, light settings) on 4 vCPUs, summing to 26 s.", "r²SCAN relaxation, 2 runs (4 atoms): 5 s (196 k-points, 3 steps) and 21 s (2,560 k-points, 4 steps) on 4 vCPUs (AMD EPYC).", "r²SCAN single point with band energies, 5 runs (4 atoms, 500 k-points): from 8 s (bands at 33 k-points) to 30 s (bands at 838 k-points) on 4 vCPUs, summing to 92 s.", "r²SCAN single point with density of states (4 atoms, 1,372 k-points): 3 s on one H100 GPU.", "r²SCAN+SOC single point with density of states (4 atoms, 1,372 k-points): 56 s on 16 vCPUs (Intel Xeon).", "r²SCAN+SOC single point with band energies (4 atoms, 1,372 k-points, bands at 10 k-points): 27 s on 4 vCPUs (Intel Xeon 6975P-C).", "Together these used 27 vCPU-minutes and 3 s of an H100."]}}